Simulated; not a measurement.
{"formula": "Sb2Te3", "space_group": "C2/m", "property": "point defect", "of": {"defect": "Sb on Te's site", "site": ["Te", "4i", 0.427, 0, 0.1381]}, "method": {"name": "DD-RSH-CAM supercell at one k-point, with the atoms held where r²SCAN+rVV10 left them after a search in PBEsol, and corrected for its size", "program": "VASP 6.6.1, with our DFT code for the band gap and the permittivities, and pydefect 0.10.1 for the correction", "known_error": "This sort of defect wasn't checked systematically, but donors' levels deeper than 0.1 eV were 0.4 eV from measured ones on average, and anion vacancies' 0.2 eV."}, "notes": ["Those differ slightly, which adds to the error of any difference between the runs, and can by itself fail a check.", "Only the nearest neighbours are listed, so longer bonds may be left out.", "The remaining notes are on the crystal's structure and ground state.", "Without spin–orbit coupling, a narrow gap in r²SCAN+rVV10 of a compound of Sb, Te, Hg or Tl can be too wide as well as too narrow.", "With spin–orbit coupling a gap in r²SCAN+rVV10 is usually too narrow, so it needn't be nearer the real one than the gap without."], "caution": "Some of these results are doubtful; see the notes after them.", "structure": {"cell": {"a": 15.457, "b": 4.247, "c": 10.175, "beta": 95.4}, "sites": [["Sb", "4i", 0.0185, 0, 0.2855], ["Sb", "4i", 0.2352, 0, 0.6837], ["Te", "4i", 0.1698, 0, 0.1454], ["Te", "4i", 0.3638, 0, 0.5035], ["Te", "4i", 0.427, 0, 0.1381]], "relaxed_in": "r²SCAN+rVV10", "starting_structure": "a calculated one from the Materials Project"}, "values": {"host_band_gap_eV": 0.39, "stable_charges": [1, -1], "further_charges_may_be_stable": true, "transition_levels": [{"charges": "+1/-1", "above_valence_band_eV": 0.35, "below_conduction_band_eV": 0.04}]}, "ground_state": {"method": "r²SCAN+rVV10", "program": "our DFT code", "energy_above_hull_meV_per_atom": 35, "magnetic_order": "none"}, "notes_on_the_results": {"notes": ["Charges from +1 to −1 were calculated, in a supercell of 50 atoms whose images lie 10.2 Å apart. There, at one mean-value k-point, away from Γ, VASP relaxed nine defect structures with PBEsol, and then, with r²SCAN+rVV10, the best at each charge that the defect held. A relaxation stops, often at its first step in the second functional, once it is predicted to gain under 4 meV more in the first or 8 meV in the second, and that gain is counted. One that runs out of steps may have up to 50 meV left. The size correction (after Kumagai and Oba) uses a static permittivity of 17 to 183 by axis, from our DFT code's perturbation theory with r²SCAN. That functional gives this crystal a direct gap of only 0.43 eV, so the permittivity is a rough one, from a coarse k-mesh that avoids the points of high symmetry. Of three sites it is on the one that is lowest at a charge of −1, by 0.10 and 0.27 eV in PBEsol. Its other charges were started only there, and on another site its levels may differ.", "VASP then ran DD-RSH-CAM on three of the defect's structures and on the perfect cell, with the atoms held. Those are the states that were stable in r²SCAN or might become so, and the hybrid hasn't tested any other charge. The valence-band top is the perfect cell's highest level, moved by r²SCAN's step from its k-point to the true top, and the gap of 0.4 eV is DD-RSH-CAM's by our DFT code. These values leave out spin–orbit coupling, which narrows the ground state's gap by 0.11 eV. DD-RSH-CAM's share of exact exchange falls from 100% at short range to 4% at long range, which is the inverse of the crystal's electronic permittivity, and is half way between at 0.4 Å.", "As the Fermi level rises through the gap, the defect's charge goes from +1 to −1. (+1/−1) lies 0.35 eV above the valence-band top and 0.04 eV below the conduction-band bottom. It takes more than one electron at once, but there the charge 0 lies 0.04 eV higher by a hydrogen-like estimate, so near that a negative U isn't shown.", "Counting from the valence-band top, the study from r²SCAN+rVV10's energies, in HSE06's gap of 0.5 eV, has (+1/−1) at 0.37 eV. That puts (+1/−1) 0.15 eV below HSE06's conduction-band bottom.", "At a charge of −1, it has 3 Te at 2.88 to 3.36 Å and 2 Sb at 2.99 Å, where Te had 2 Sb at 2.89 Å, and lies 0.7 Å off the site. At a charge of +1, it has 1 Te at 2.82 Å and 2 Sb at 2.96 Å, where Te had 2 Sb at 2.89 Å, and lies 0.5 Å off the site.", "The level (+1/−1) lies so near the conduction-band bottom that the charge −1 may not be stable.", "The remaining notes are on the crystal's structure and ground state.", "The crystal lies 35 meV per atom above another structure of this formula, a measured one (COD 9007590) in space group R-3m, whose strongest bonds, judged by their lengths, form layers."]}, "run_times": {"this_property": ["Our DFT code, r²SCAN DFPT permittivity and Born charges with their ground state (10 atoms, 120 k-points, 360-point k-mesh for the density and further k-points of its own for the field's response): 5.9 min on 16 vCPUs (AMD EPYC).", "Our DFT code, RPA@r²SCAN dielectric matrix at one q-point with its ground state (10 atoms, 3 k-points, 1,387 empty bands, 150 eV screening cutoff): 38 s on 16 vCPUs (AMD EPYC).", "Our DFT code, DD-RSH-CAM single point (10 atoms, 60 k-points): 3.4 min on 16 vCPUs (AMD EPYC).", "Our DFT code, DD-RSH-CAM's screened stand-in single point with band energies (10 atoms, 60 k-points, bands at 11 k-points): 5.8 min on 16 vCPUs (AMD EPYC).", "Our DFT code, r²SCAN single point, 2 runs (10 atoms): 9 s (36 k-points) and 16 s (120 k-points) on 4 vCPUs (AMD EPYC).", "Our DFT code, r²SCAN single point with band energies, 4 runs (10 atoms, 81 k-points): from 7 s (bands at 68 k-points) to 13 s (bands at 132 k-points) on 16 vCPUs (AMD EPYC), summing to 39 s.", "Our DFT code, r²SCAN single point with band energies, 3 runs (10 atoms): from 7 s (60 k-points, bands at 4 k-points) to 18 s (81 k-points, bands at 30 k-points) on 4 vCPUs (AMD EPYC), summing to 38 s.", "Our DFT code, HSE06 single point with band energies (10 atoms, 60 k-points, bands at 11 k-points): 5.7 min on 16 vCPUs (AMD EPYC).", "Our DFT code, r²SCAN DFPT permittivity and Born charges with their ground state (10 atoms, 30 k-points): 2.9 min on 16 vCPUs (AMD EPYC).", "Our DFT code, r²SCAN DFPT Γ-point phonons with their ground state (10 atoms, 30 k-points): 6.9 min on 16 vCPUs (AMD EPYC).", "pydefect, finite-size charge corrections, 10 runs: 2 to 5 s each on 4 vCPUs, summing to 30 s.", "Its runs, timed or not, include those on the perfect crystal, and the semilocal search for the defect's structures."]}}